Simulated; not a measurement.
{"formula": "Na2LiBi", "space_group": "P6_3/mmc", "property": "Bader charges", "method": {"name": "r²SCAN+rVV10, with Bader's analysis of the density", "program": "our DFT code", "known_error": "In our tests on over 100 crystals, our DFT code's and VASP's mean charges of an element differed by 0.01 e in the median, and by about 0.3 e at most, in perchlorates, where our DFT code's match a calculation with all the electrons."}, "notes": ["A Bader charge is not an oxidation state: in a salt it's usually smaller, and in an alloy it also counts how the atoms share the space.", "Our own script averages the atoms' charges, and gives any maximum of the density on a bond between two like atoms of a non-metal or metalloid to those atoms.", "The values leave out spin–orbit coupling.", "The remaining notes are on the crystal's structure and ground state.", "Without spin–orbit coupling, the gap in r²SCAN+rVV10 of a compound of Pb, Bi or Po can be far wider than the real one, as it is in PbTe and Bi₂Te₃.", "With spin–orbit coupling a gap in r²SCAN+rVV10 is usually too narrow, so it needn't be nearer the real one than the gap without."], "structure": {"cell": {"a": 5.052, "c": 9.711}, "sites": [["Na", "4f", "1/3", "2/3", 0.586], ["Li", "2b", 0, 0, 0.25], ["Bi", "2c", "1/3", "2/3", 0.25]], "relaxed_in": "r²SCAN+rVV10", "starting_structure": "a calculated one, made by putting other elements into a structure from the Materials Project or the Crystallography Open Database and relaxing it with the learned potential PET-OMat"}, "values": {"mean_charges_e": {"Na": 0.78, "Li": 0.86, "Bi": -2.41}, "mean_basin_volumes_Å3": {"Na": 11.6, "Li": 4.8, "Bi": 79.5}}, "ground_state": {"method": "r²SCAN+rVV10", "program": "our DFT code", "energy_above_hull_meV_per_atom": 1, "magnetic_order": "none"}, "run_times": {"this_property": ["Our DFT code, r²SCAN+rVV10 single point with Bader charges (8 atoms, 256 k-points): 17 s on 4 vCPUs (Intel Xeon)."]}}